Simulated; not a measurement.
{"formula": "Ag9Ge2O8I", "space_group": "C2/m", "property": "relaxed structure and formation energy", "method": {"name": "r²SCAN", "program": "dft", "known_error": "On oxides and halides in our tests, it missed measured formation enthalpies by 0.07 eV per atom and volumes by 1% on average. Its competing phases and elements may have used any of our builds. Put on one zero, their energies agreed within 0.13 meV per atom in nine of ten, but about one magnetic run in fifty ended in another state."}, "notes": ["The values with spin–orbit coupling rest on a further run, with no atom moved. All the others leave it out.", "The hull is built from a list of measured and predicted phases of these elements, in the same method. Most of those were relaxed by a learned potential and then loosely by DFT, which in a few left the potential's cell as it was.", "In our tests the cohesive energies of 22 transition metals missed by 0.4 eV per atom on average, and a compound carries its elements' errors in proportion.", "A label such as Ag1 counts that element's sites, in the structure's order.", "Our list of phases has no other structure of this formula, so none was compared.", "r²SCAN puts Cu's and Ag's filled d levels too high, so such a compound's gap is typically 0.8 to 1.5 eV too narrow, and can close."], "caution": "Some of these results are doubtful; see the notes after them.", "values": {"formation_energy_eV_per_atom": -0.666, "energy_above_hull_meV_per_atom": 11, "cohesive_energy_eV_per_atom": 3.54, "band_gap_eV": 0.0, "states_at_fermi_level_per_eV_per_atom": 0.04, "unenhanced_sommerfeld_coefficient_mJ_per_K2_per_mol_of_atoms": 0.1, "density_g_per_cm3": 6.86, "volume_Å3_per_atom": 16.6, "magnetic_order": "none", "formation_energy_with_spin_orbit_eV_per_atom": -0.663, "band_gap_with_spin_orbit_eV": 0.0, "states_at_fermi_level_with_spin_orbit_per_eV_per_atom": 0.04, "dimensions_of_bonding": 3, "is_polar": false, "nearest_neighbours_Å": {"Ge–O": 1.76, "Ag–O": 2.14, "Ag–I": 3.38}, "neighbours": {"Ag1": "2 O at 2.17 Å (180° apart), 4 Ag at 3.24 Å, 2 Ge at 3.37 Å and 2 I at 3.38 Å", "Ag2": "2 O at 2.14 Å (174° apart), 3 Ag (1 at 3.10 and 2 at 3.24 Å), 2 Ge at 3.22 Å and 2 I at 3.39 Å", "Ag3": "3 O (1 at 2.26 and 2 at 2.32 Å) and 4 Ag (2 at 2.82 and 2 at 2.98 Å)", "Ag4": "3 O (1 at 2.24, 1 at 2.26 and 1 at 2.37 Å), 4 Ag at 2.82 to 3.06 Å, 3 Ge (1 at 3.39, 1 at 3.45 and 1 at 3.46 Å) and 1 I at 3.50 Å [1 more O at 3.45 Å]", "Ge": "4 O at 1.76 Å [GeO₄ tetrahedron]", "O1, O2 and O3": "1 Ge at 1.76 Å and 3 Ag at 2.14 to 2.37 Å", "I": "10 Ag (2 at 3.38, 4 at 3.39 and 4 at 3.50 Å)"}, "lowest_mixture_of_other_formulas": [{"formula": "Ag5GeO4", "space_group": "P2_1/c", "share_of_atoms": 0.727, "formation_energy_eV_per_atom": -0.651, "structure_is_from": "the Materials Project"}, {"formula": "Ag5IO6", "space_group": "R-3c", "share_of_atoms": 0.109, "formation_energy_eV_per_atom": -0.265, "structure_is_from": "the Materials Project"}, {"formula": "AgI", "space_group": "P6_3mc", "share_of_atoms": 0.082, "formation_energy_eV_per_atom": -0.311, "structure_is_from": "the Materials Project"}, {"formula": "GeO2", "space_group": "P4_2/mnm", "share_of_atoms": 0.082, "formation_energy_eV_per_atom": -1.818, "structure_is_from": "the Materials Project"}], "energy_above_that_mixture_meV_per_atom": 11}, "structure": {"cell": {"a": 17.895, "b": 6.756, "c": 5.701, "beta": 105.51}, "sites": [["Ag", "2a", 0, 0, 0], ["Ag", "4h", 0, 0.2291, 0.5], ["Ag", "4i", 0.3065, 0, 0.2821], ["Ag", "8j", 0.1771, 0.2762, 0.2886], ["Ge", "4i", 0.1566, 0, 0.7781], ["O", "4i", 0.1243, 0, 0.0429], ["O", "4i", 0.2588, 0, 0.8722], ["O", "8j", 0.1239, 0.2113, 0.5988], ["I", "2b", 0, 0.5, 0]], "relaxed_in": "r²SCAN", "before_relaxation": {"source": "a calculated one from the Materials Project", "space_group": "C2/m", "cell": {"a": 17.968, "b": 7.011, "c": 5.779, "beta": 105.77}, "sites": [["Ag", "2a", 0, 0, 0], ["Ag", "4h", 0, 0.219, 0.5], ["Ag", "4i", 0.3213, 0, 0.2838], ["Ag", "8j", 0.1774, 0.2761, 0.2911], ["Ge", "4i", 0.1591, 0, 0.7849], ["O", "4i", 0.126, 0, 0.0485], ["O", "4i", 0.2622, 0, 0.8743], ["O", "8j", 0.1248, 0.2048, 0.602], ["I", "2b", 0, 0.5, 0]]}}, "notes_on_the_results": {"notes": ["DFT reaches this structure both by itself and after a learned potential has taken the relaxation's first steps. No distortion of lower symmetry was looked for, except any that an order of spins or orbitals brings, so the crystal may be unstable against one.", "The states at the Fermi level are averaged over about 0.1 eV. Its bands overlap so little that this average may be what gives it most of them, so they and the Sommerfeld coefficient are only rough.", "Through its 2 to 3 O and 0 to 2 I, each Ag shares edges with 0 to 4 Ag, and corners with 6 to 16 Ag (Ag–I/O–Ag 57 to 180°) and 2 to 3 Ge. Through its 4 O, Ge shares corners with 12 Ag.", "The formation energy is relative to fcc Ag, diamond Ge, O₂ molecules and solid I₂.", "The relaxed crystal is itself among the listed phases, one from the Materials Project, and the Materials Project or the COD lists a sample in its space group.", "No lower state came from starting with parallel or opposed spins.", "It has no gap, as the valence and conduction bands overlap, by at least 0.12 eV.", "With spin–orbit coupling it has no gap, as the valence and conduction bands overlap by at least 0.16 eV. Without it there is none, as they overlap by at least 0.12 eV. The two overlaps come from different k-points, so a change in them needn't all be the coupling's."]}, "run_times": {"relaxation_and_ground_state": ["r²SCAN single point, 3 runs (20 atoms): from 21 s (75 k-points, light settings) to 28 s (32 k-points, spin-polarised) on 4 vCPUs (AMD EPYC), summing to 73 s.", "r²SCAN single point, 10 runs (20 atoms, 75 k-points, spin-polarised, light settings): 9 to 26 s each on 16 vCPUs (AMD EPYC), summing to 2.3 min.", "r²SCAN relaxation, 4 runs (20 atoms): from 13 s (48 k-points, 5 steps) to 33 s (135 k-points, 9 steps) on 16 vCPUs (AMD EPYC), summing to 95 s.", "r²SCAN single point with band energies, 3 runs (20 atoms, 147 k-points): from 13 s (bands at 15 k-points) to 33 s (bands at 187 k-points) on 16 vCPUs (AMD EPYC), summing to 60 s.", "r²SCAN single point with density of states (20 atoms, 75 k-points, 600-point k-mesh for the density of states): 27 s on 16 vCPUs (AMD EPYC).", "r²SCAN+SOC single point with density of states (20 atoms, 75 k-points, 600-point k-mesh for the density of states): 1.7 min on 16 vCPUs (AMD EPYC).", "r²SCAN+SOC single point with band energies (20 atoms, 75 k-points, bands at 11 k-points): 33 s on 16 vCPUs (AMD EPYC).", "Together these used 2.1 vCPU-hours."]}}